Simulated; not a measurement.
{"fragment": "Al(acac)", "formula": "AlC5H7O2", "abbreviations": {"acac": "acetylacetonate, C5H7O2"}, "face": "Mo(321)", "about": "Part of a network of reactions for the thermal atomic layer deposition of Mo on itself. The slab was cut from the crystal at rev-vdW-DF2's lattice (a = 3.149 Å), and is 8.2 Å thick, with its lowest 45% of atoms held. It has narrow (110) terraces, between close-packed steps. In rev-vdW-DF2's tests of this slab with Cl, CO and an adatom, a finer k-mesh than the energies' moved an energy of adsorption by up to 0.02 eV (0.9%), a wider cell (where the site was the same) by 0.010 eV (0.5%), and more held layers by 0.007 eV (0.4%), where the percentages are of those energies' mean size.", "method": "Plane-wave PAW DFT. rev-vdW-DF2 made the structures and vibrations, from starts that learned potentials proposed, and r²SCAN+rVV10, optB88-vdW and RPBE are single points on those structures. optB88-vdW is close kin to rev-vdW-DF2, so their agreement shows little, and RPBE has no dispersion, so it binds large fragments too weakly. A star marks what is adsorbed. Each fragment is alone in its cell on a clean face, where a film that grows is crowded and rough. Energies are electronic, with no zero-point energy unless they say so. The slab is Mo66, with its lowest 30 atoms held, in a cell of 1.11 nm² by 25 Å, with a dipole correction. Its k-mesh is 2×2 shifted for structures and 3×3 for energies, which are extrapolated from a Gaussian smearing of 0.2 eV. Each energy had a search for lower electronic states. rev-vdW-DF2's also tested for a magnet, and the other methods have spin only where it found one. Free molecules and solids were relaxed in rev-vdW-DF2 too, in cells and meshes of their own, and each method has one cutoff for them and the slab. Atoms count as bonded within 1.22 times the sum of their covalent radii plus 0.1 Å, and hollows of different stacking aren't told apart. Wavenumbers are with the slab held still, so by the reduced mass the stretch of a bond to one of its atoms is too low, by up to about half where that atom is much the lighter.", "search": "The learned potential PET-MAD relaxed 112 starts, which were made by docking it at random sites. It then tried 96 changes to the lowest. Another learned potential relaxed 144 more starts. DFT relaxed 5 of the proposed structures.", "known_errors": ["Against 9 binding energies of H, O and small molecules on Ru, Rh and Ir, derived from measurements, the mean absolute error was 0.33 eV (29% of the mean size) in rev-vdW-DF2, 0.49 (43%) in r²SCAN+rVV10, 0.33 (29%) in optB88-vdW and 0.29 (25%) in RPBE. In rev-vdW-DF2, all of them were too strong. RPBE's error is mostly that of NH₃ and two alkanes, which it binds too weakly or not at all. In rev-vdW-DF2, 7 differences between them of over 0.2 eV (0.61 on average) were 25% off, and 100% had the right sign. So rev-vdW-DF2 missed our pass mark (0.2 eV and 25%, with differences under 50% off and 85% right in sign). Trends between faces are barely tested. No measured case had a halogen, a precursor or a large ligand, or was on Mo or a compound.", "In all 26 whole reactions that were checked against tabulated enthalpies (of metal halides, carbonyls and RuO₄), all four methods put the way from the gaseous precursor to the film too far uphill, by a mean 1.6 to 1.9 eV a molecule (47% to 57% of the mean size). Their spread doesn't show this error, and how it's shared among the steps is unknown.", "A random 75 early fragments were searched again, about three times as hard and from another seed. In rev-vdW-DF2 that found a state over 0.1 eV lower (3% of a mean formation energy) in 6 of them, by at most 0.8 eV. The larger ones among them had had about 50 to 65 starts on PET-MAD, where later ones have 112."], "first_starts_that_became_something_else_on_PET-MAD": {"AlH(CH3C(O)CC(CH3)O)*": 3, "AlO(CH3CCHC(CH3)O)*": 1, "Al(CH3C(O)CC(CH3)O)* + H*": 1}, "formation_energy_eV": {"reaction": "Al(solid) + 5 CH4(g) + 2 H2O(g) → Al(acac)* + 8.5 H2(g)", "rev-vdW-DF2": 0.77, "r²SCAN+rVV10": 1.08, "optB88-vdW": 0.56, "RPBE": 3.14, "range": "2.58 eV, 186% of their mean size (0.52 eV without RPBE)", "signs": "agree"}, "in_rev-vdW-DF2": {"bonded": "Al to 6 Mo; C to 1 Mo; C to 2 Mo; O to 1 Mo", "bonds_to_the_slab_Å": {"Al1–Mo(s)": [2.62, 2.75, 2.93, 3.05, 3.12, 3.29], "C8–Mo(s)": [2.33], "C10–Mo(s)": [2.35, 2.45], "O15–Mo(s)": [2.15]}, "own_bonds_Å": {"C2–C6": 1.49, "Al1–O7": 1.84, "C6–O7": 1.31, "C6–C8": 1.4, "C8–C10": 1.47, "C10–C11": 1.51, "Al1–O15": 1.88, "C10–O15": 1.43}, "bader_charge_e": -0.21, "bader_charges_e": {"Al1": 1.51, "C2": 0.01, "C6": 0.69, "O7": -1.32, "C8": -0.22, "C10": 0.19, "C11": 0.03, "O15": -1.23}, "work_function_eV": {"clean": 4.45, "with_it": 3.94}, "d_band_centre_of_the_bonded_atoms_when_clean_eV": -0.2, "largest_move_of_a_slab_atom_Å": 0.14, "wavenumbers_cm-1": "66 76 104 105 147 150 161 193 234 263 274 327 361 380 403 453 509 558 608 662 727 789 898 963 992 999 1015 1074 1176 1208 1335 1352 1365 1402 1406 1413 1423 1476 2898 2906 2957 2976 3015 3025 3051", "poses_and_their_eV_above_it_on_the_structures_mesh": [["Al to 6 Mo; C to 1 Mo; C to 2 Mo; O to 1 Mo", 0.0], ["Al to 4 Mo; C to 2 Mo; O to 1 Mo; C to 1 Mo", 0.1], ["Al to 6 Mo; C to 1 Mo (×3); O to 2 Mo; C to 2 Mo; H to 1 Mo", 0.13], ["Al to 5 Mo; C to 1 Mo (×2); H to 1 Mo; C to 2 Mo (×2); O to 1 Mo (×2)", 0.19], ["Al to 6 Mo; C to 1 Mo (×2); O to 1 Mo (×2)", 0.42]], "structure_Å": "Al1 0.00 0.00 1.01; C2 -2.85 2.15 2.91; H3 -2.80 2.92 2.13; H4 -3.91 1.92 3.13; H5 -2.38 2.56 3.81; C6 -2.09 0.95 2.46; O7 -0.82 1.16 2.18; C8 -2.69 -0.32 2.36; H9 -3.69 -0.41 2.79; C10 -2.00 -1.59 2.09; C11 -2.42 -2.76 2.95; H12 -2.07 -2.62 3.99; H13 -2.00 -3.71 2.58; H14 -3.51 -2.86 2.95; O15 -0.58 -1.53 1.94; Mo(s) -1.16 0.08 -1.47; Mo(s) 0.89 -1.77 -1.40; Mo(s) -0.17 2.52 -0.71; Mo(s) 1.85 0.65 -0.73; Mo(s) -3.09 -0.70 0.09; Mo(s) -1.13 -2.55 0.13"}, "run_times": ["a search for a fragment's poses with the learned potential PET-MAD (81 atoms): 896 s on 16 vCPUs (Intel Xeon).", "relaxations with a learned potential, and not DFT (81 atoms): 10 s on one shared H100.", "rev-vdW-DF2 relaxation of a slab, 6 runs (66 to 81 atoms): 29 to 228 s each on 16 vCPUs (AMD EPYC, Intel Xeon).", "rev-vdW-DF2 single point on a slab, with a search for lower electronic states, 3 runs (66 to 81 atoms): 16 to 307 s each on 16 vCPUs (AMD EPYC).", "r²SCAN+rVV10 single point on a slab, with a search for lower electronic states, 2 runs (66 to 81 atoms): 117 to 167 s each on 16 vCPUs (AMD EPYC).", "optB88-vdW single point on a slab, with a search for lower electronic states, 2 runs (66 to 81 atoms): 36 to 62 s each on 16 vCPUs (AMD EPYC).", "RPBE single point on a slab, with a search for lower electronic states, 2 runs (66 to 81 atoms): 34 to 63 s each on 16 vCPUs (AMD EPYC, Intel Xeon).", "rev-vdW-DF2 force constants of an adsorbate by finite differences in the DFT code, 3 runs (81 atoms): 471 to 1,734 s each on 16 vCPUs (AMD EPYC, Intel Xeon)."]}